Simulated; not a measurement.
{"formula": "Zr5Co2Rh", "space_group": "I4/mcm", "property": "orbital make-up of the electronic states", "method": {"name": "r²SCAN, with Löwdin's projections of the states", "program": "our DFT code", "known_error": "In our tests on 61 crystals, our DFT code and VASP agreed within 0.05 eV on a centre and 1 point on a share nine times in ten, but another choice of orbitals often changes a share by 10 to 60% of itself, and typically moves a centre by 0.1 eV, or by 0.3 for an early metal's d and 0.7 for a metal's p."}, "notes": ["Our DFT code projects the states on free atoms' orbitals, made orthogonal by Löwdin's method, and our own script averages over energy, so counts and shares are approximate.", "A shell's centre is the mean energy of the middle 80% of its filled states, over all its element's atoms, and its marks are the means around their 10% and 90% points. Its count includes its share of the bonds, so a formally empty shell has one too.", "Energies are from the Fermi level, and states are counted down to −12 eV, or −17 for Zr 4d. A shell may have gaps between its marks, so its centre is a mean and needn't be a level. Weight in a distant band can pull a mark far out, and the centre too.", "Densities of states are of both spins, and are converged to about 5%, except beside narrow peaks and in dips. Those at the Fermi level are averaged over about 0.1 eV, so beside a steep edge they take in its tail.", "The rest of the states lies in shells that aren't named, such as most elements' outer s, or in no orbital, as between the atoms. Most metals' empty p shells aren't projected on, so their neighbours' counts and shares take in part of that weight.", "The remaining notes are on the crystal's structure and ground state.", "r²SCAN puts the magnetic metals Cr, Fe and Co too low in energy beside many of their compounds, so one that has been made can seem unstable, most of all where that element is among its competing phases."], "structure": {"cell": {"a": 6.628, "c": 13.371}, "sites": [["Zr", "4c", 0, 0, 0], ["Zr", "16l", 0.1676, 0.6676, 0.1448], ["Co", "8h", 0.3694, 0.8694, 0], ["Rh", "4a", 0, 0, 0.25]], "relaxed_in": "r²SCAN", "starting_structure": "a calculated one from the Alexandria database"}, "values": {"filled_shells": {"Zr 4d": {"electrons_per_atom": 3.1, "centre_eV": -2.03, "lower_mark_eV": -3.8, "upper_mark_eV": -0.3}, "Co 3d": {"electrons_per_atom": 7.9, "centre_eV": -1.94, "lower_mark_eV": -3.0, "upper_mark_eV": -0.8}, "Rh 4d": {"electrons_per_atom": 8.3, "centre_eV": -3.11, "lower_mark_eV": -3.8, "upper_mark_eV": -1.9}}, "states_at_the_fermi_level_per_eV_per_atom": 1.0, "mean_states_per_eV_per_atom_in_ranges_from_the_fermi_level": {"−1.5 to 0 eV": 1.05, "−0.3 to 0 eV": 0.99, "0 to 0.3 eV": 1.14, "0 to 1.5 eV": 1.14}, "shares_at_the_fermi_level_percent": {"Zr 4d": 66, "Co 3d": 18, "Rh 4d": 3, "the rest": 13}, "states_at_the_fermi_level_per_eV_per_atom_of_its_element": {"Zr 4d": 1.05, "Co 3d": 0.71, "Rh 4d": 0.27}}, "ground_state": {"method": "r²SCAN", "program": "our DFT code", "energy_above_hull_meV_per_atom": 73, "magnetic_order": "none"}, "notes_on_the_results": {"notes": ["Within 1.5 eV of the Fermi level the density of states, per eV and atom and averaged over about 0.1 eV, is highest (1.37) at +0.35 eV. Within 1.5 eV of the Fermi level it is lowest (0.85) at −0.30 eV."]}, "run_times": {"this_property": ["Our DFT code, r²SCAN single point with density of states (16 atoms, 6×6×6 k-mesh, 11×11×11 k-mesh for the density of states): 83 s on 16 vCPUs (Intel Xeon)."]}}